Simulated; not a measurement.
{"formula": "SnNbI6", "space_group": "C2/m", "property": "relaxed structure and formation energy", "method": {"name": "r²SCAN+rVV10", "program": "our DFT code", "known_error": "On crystals of molecules or chains in our tests, it missed measured formation enthalpies by 0.07 eV per atom and volumes by 3% on average. Its competing phases and elements may have used any of our builds. Put on one zero, their energies agreed within 0.13 meV per atom in nine of ten, but about one magnetic run in fifty ended in another state."}, "notes": ["The values with spin–orbit coupling rest on a further run, with no atom moved and the spins started along c. All the others leave it out. In our tests on six compounds, our DFT code and VASP differed by 0.01 eV per atom on average in the coupling's effect on the formation energy.", "The hull is built from a list of measured and predicted phases of these elements, in the same method. Most of those were relaxed by a learned potential and then loosely by DFT, which in a few left the potential's cell as it was.", "In our tests the cohesive energies of 22 transition metals missed by 0.4 eV per atom on average, and a compound carries its elements' errors in proportion.", "A label such as I1 counts that element's sites, in the structure's order.", "Our list of phases has no other structure of this formula, so none was compared.", "Its gap is called direct or indirect in the zone of the magnetic cell, which is twice as large as the crystal's primitive cell and folds its bands.", "Without a U, the gap in r²SCAN+rVV10 of a compound with moments on an open d shell can be several times too narrow.", "r²SCAN+rVV10 can choose the wrong magnetic order, or give one to a crystal that really has none."], "caution": "Some of these results are doubtful; see the notes after them.", "values": {"formation_energy_eV_per_atom": -0.497, "energy_above_hull_meV_per_atom": 59, "cohesive_energy_eV_per_atom": 2.87, "band_gap_eV": 0.42, "gap_is_direct": false, "least_direct_gap_eV": 0.47, "density_g_per_cm3": 4.85, "volume_Å3_per_atom": 41.68, "magnetic_order": "antiferromagnetic", "kind_of_order_is_decided_in_this_method": true, "net_moment_μB_per_formula_unit": 0.0, "formation_energy_with_spin_orbit_eV_per_atom": -0.482, "band_gap_with_spin_orbit_eV": 0.35, "dimensions_of_bonding": 1, "is_polar": false, "nearest_neighbours_Å": {"Nb–I": 2.8, "Sn–I": 3.1}, "neighbours": {"Sn": "6 I (2 at 3.10 and 4 at 3.13 Å) [SnI₆ octahedron, angles 77 to 103°]", "Nb": "6 I (4 at 2.80 and 2 at 2.84 Å) [NbI₆ octahedron]", "I1": "1 Nb at 2.84 Å and 1 Sn at 3.10 Å (Nb–I–Sn 80°)", "I2": "1 Nb at 2.80 Å and 1 Sn at 3.13 Å (Nb–I–Sn 80°)"}, "shortest_distances_of_other_pairs_Å": {"Sn–Nb": 3.81}, "lowest_mixture_of_other_formulas": [{"formula": "NbI4", "space_group": "Cmc2_1", "share_of_atoms": 0.625, "formation_energy_eV_per_atom": -0.575, "structure_is_from": "the Materials Project"}, {"formula": "SnI2", "space_group": "P3m1", "share_of_atoms": 0.375, "formation_energy_eV_per_atom": -0.523, "structure_is_by_analogy": true}], "energy_above_that_mixture_meV_per_atom": 59}, "structure": {"cell": {"a": 7.063, "b": 12.449, "c": 7.627, "beta": 83.97}, "sites": [["Sn", "2a", 0, 0, 0], ["Nb", "2c", 0, 0, 0.5], ["I", "4i", 0.3239, 0, 0.2448], ["I", "8j", 0.1625, 0.1572, 0.701]], "relaxed_in": "r²SCAN+rVV10", "before_relaxation": {"source": "a calculated one from the Alexandria database", "space_group": "C2/m", "cell": {"a": 7.681, "b": 13.134, "c": 7.731, "beta": 93.26}, "sites": [["Sn", "2a", 0, 0, 0], ["Nb", "2c", 0, 0, 0.5], ["I", "4i", 0.2972, 0, 0.3011], ["I", "8j", 0.1485, 0.1504, 0.7245]]}}, "notes_on_the_results": {"notes": ["DFT reaches this structure both by itself and after a learned potential has taken the relaxation's first steps. No distortion of lower symmetry was looked for, except any that an order of spins or orbitals brings, so the crystal may be unstable against one.", "The crystal's relaxation moved far from the starting structure.", "Through its 6 I, Sn shares faces with 2 Nb. Through its 6 I, Nb shares faces with 2 Sn.", "The strongest bonds, judged by their lengths, form chains, and the shortest contact between those is I–I at 3.93 Å.", "The formation energy is relative to grey Sn, bcc Nb and solid I₂.", "Spin–orbit coupling changes the gap by at most a third, and on average narrows the direct gaps by under a third of the least one, so the bands are taken not to be inverted by it."]}, "run_times": {"relaxation_and_ground_state": ["The learned potential PET-MAD, first guess at the structure, which DFT may not use (8 atoms): 15 s on 4 vCPUs (Intel Xeon).", "Our DFT code, r²SCAN+rVV10 single point, 5 runs (8 atoms): from 8 s (60 k-points, light settings) to 22 s (3×3×3 k-mesh, spin-polarised) on 4 vCPUs (Intel Xeon), summing to 83 s.", "Our DFT code, r²SCAN+rVV10 single point, 17 runs (spin-polarised): from 9 s (8 atoms, 81 k-points, light settings) to 42 s (32 atoms, 16 k-points, light settings) on 16 vCPUs, summing to 5.2 min.", "Our DFT code, r²SCAN+rVV10 relaxation, 10 runs (spin-polarised): from 6 s (8 atoms, 36 k-points, 2 steps) to 3.9 min (16 atoms, 36 k-points, 11 steps) on 16 vCPUs, summing to 8.5 min.", "Our DFT code, r²SCAN+rVV10 single point with band energies, 3 runs (16 atoms, spin-polarised): from 17 s (18 k-points, bands at 13 k-points) to 2.3 min (72 k-points, bands at 149 k-points) on 16 vCPUs, summing to 3.2 min.", "Our DFT code, r²SCAN+rVV10+SOC single point with band energies, 2 runs (16 atoms, 18 k-points): 39 s (bands at 13 k-points) and 63 s (with a search for the band edges over many further k-points) on 16 vCPUs.", "Together these used 5.1 vCPU-hours."]}}